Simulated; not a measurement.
{"formula": "C12H10CoKN10", "space_group": "C2/c", "property": "spin–orbit splittings at the band edges", "method": {"name": "r²SCAN with spin–orbit coupling", "program": "dft", "known_error": "In our tests on 11 semiconductors with no atom heavier than tellurium, r²SCAN's split-off energies were typically 5% under the measured ones (in Carrier and Wei, arXiv:cond-mat/0403409), while its gaps are usually too narrow, and its spin splittings have had only one test against measurement (Sakano et al., arXiv:1205.3005)."}, "notes": ["The bands, and so the gap, were made self-consistent with spin–orbit coupling, with no atom moved.", "The crystal has an inversion, which with time reversal keeps every level twofold, so no band's spins are split.", "Coordinates of k are in the reciprocal axes of the conventional cell.", "The remaining notes are on the crystal's structure and ground state.", "The gap in r²SCAN+rVV10 is typically 20 to 30% too narrow, by our tests."], "structure": {"cell": {"a": 13.161, "b": 8.715, "c": 14.898, "beta": 111.92}, "sites": [["K", "4e", 0, 0.2478, 0.25], ["Co", "4c", 0.25, 0.25, 0], ["C", "8f", 0.118, 0.3494, 0.568], ["C", "8f", 0.12, 0.2228, 0.6971], ["C", "8f", 0.1248, 0.1185, 0.6311], ["C", "8f", 0.1598, 0.273, 0.0715], ["C", "8f", 0.1665, 0.0858, 0.9291], ["C", "8f", 0.1676, 0.3961, 0.9087], ["N", "8f", 0.1077, 0.2902, 0.119], ["N", "8f", 0.1208, 0.022, 0.3871], ["N", "8f", 0.1166, 0.3649, 0.6563], ["N", "8f", 0.1208, 0.4913, 0.8541], ["N", "8f", 0.1236, 0.2004, 0.552], ["H", "8f", 0.114, 0.44, 0.5178], ["H", "8f", 0.1112, 0.467, 0.687], ["H", "8f", 0.1178, 0.2082, 0.7678], ["H", "8f", 0.1227, 0.1523, 0.4889], ["H", "8f", 0.1279, -0.0049, 0.633]], "relaxed_in": "r²SCAN+rVV10", "starting_structure": "a measured one from the Crystallography Open Database"}, "values": {"r²SCAN_gap_without_the_coupling_eV": 4.47, "r²SCAN_gap_with_the_coupling_eV": 4.47, "valence_top_at": "zone-boundary point k = (1, 0, 0)", "conduction_bottom_at": "zone-boundary point k = (0.5, 0.5, −0.5)", "valence_spin_splitting_meV": 0, "valence_spin_splitting_coefficient_α_eV_Å": 0, "conduction_spin_splitting_meV": 0, "conduction_spin_splitting_coefficient_α_eV_Å": 0}, "ground_state": {"method": "r²SCAN+rVV10", "program": "dft", "energy_above_hull_meV_per_atom": 200, "magnetic_order": "none"}, "notes_on_the_results": {"notes": ["Without the coupling, neither edge is a threefold level that lies clear of the other bands, so no split-off energy is given."]}, "run_times": {"this_property": ["r²SCAN single point, 2 runs (68 atoms): 10 s (15 k-points) and 19 s (63 k-points) on 16 vCPUs (AMD EPYC).", "r²SCAN single point with band energies, 2 runs (68 atoms, 15 k-points): 25 s (bands at 53 k-points) and 26 s (bands at 42 k-points) on 16 vCPUs (AMD EPYC).", "r²SCAN+SOC single point with band energies (68 atoms, 15 k-points, with a search for the band edges over many further k-points): 32 s on 16 vCPUs (AMD EPYC).", "Together these used 30 vCPU-minutes."]}}